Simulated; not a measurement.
{"formula": "K4IO5", "space_group": "I4", "property": "magnetic ground state among collinear orders", "method": {"name": "r²SCAN", "program": "dft", "known_error": "On insulators without a U in our tests, it told rightly whether a magnet has a net moment or is an antiferromagnet in 124 of 135, missed measured ordered moments by 0.4 μB on average, and gave an order to 9 of 22 that really have none. Its competing phases and elements may have used any of our builds. Put on one zero, their energies agreed within 0.13 meV per atom in nine of ten, but about one magnetic run in fifty ended in another state."}, "notes": ["The moments are spins alone, and a site's is that within a sphere whose radius is about 0.4 of its atom's shortest bond.", "A label such as O2 counts that element's sites, in the structure's order.", "The values with spin–orbit coupling rest on a further run, with no atom moved and the spins started along c. All the others leave it out."], "caution": "Some of these results are doubtful; see the notes after them.", "structure": {"cell": {"a": 8.022, "c": 5.549}, "sites": [["K", "8c", 0.089, 0.2975, 0], ["I", "2a", 0, 0, 0.485], ["O", "2a", 0, 0, 0.1536], ["O", "8c", 0.0759, 0.2316, 0.5051]], "relaxed_in": "r²SCAN", "starting_structure": "a calculated one from the Alexandria database"}, "values": {"magnetic_order": "antiferromagnetic", "kind_of_order_is_decided_in_this_method": false, "net_moment_μB_per_formula_unit": 0.0, "site_moments_μB": {"I": [0.05, -0.05], "O2": [0.16, -0.16]}, "with_spin_orbit": {"sizes_of_spin_moments_μB": {"O": {"from": 0.01, "to": 0.16}}}, "without_it_on_the_same_k_points": {"sizes_of_spin_moments_μB": {"O": {"from": 0.01, "to": 0.16}}}, "list_of_orders": [{"order": "the ground state's order (spins opposed in none of the O2–O2 pairs at 3.91 Å, half at 3.95 Å and all at 4.48 Å)", "energy_meV_per_magnetic_atom": -0.5}, {"order": "spins opposed in none of the O2–O2 pairs at 3.91 Å, all at 3.95 Å and none at 4.48 Å", "energy_meV_per_magnetic_atom": -0.4}, {"order": "spins opposed in none of the O2–O2 pairs at 3.91 Å, 3/4 at 3.95 Å and 1/4 at 4.48 Å", "energy_meV_per_magnetic_atom": -0.3}, {"order": "spins opposed in none of the O2–O2 pairs at 3.91 Å, half at 3.95 Å and half at 4.48 Å", "energy_meV_per_magnetic_atom": -0.3}, {"order": "parallel spins", "energy_meV_per_magnetic_atom": 0}]}, "ground_state": {"method": "r²SCAN", "program": "dft", "energy_above_hull_meV_per_atom": 67}, "notes_on_the_results": {"notes": ["By their coarse meshes of k-points, the list's energies can be several meV off.", "The magnetic order is undecided, since the lowest states are too close to rank with confidence. One of them has a net moment of 1.0 μB per formula unit, and the values are for another. Spins are parallel out to 3.91 Å, and opposed in half of the O2–O2 pairs at 3.95 Å and in half at 4.21 Å.", "This is the lowest state found from 13 collinear starts. The list's distances and energies, per magnetic atom, are from rougher runs with fewer k-points, on the structure relaxed from parallel spins. With the full k-points, and relaxed only where that promised a gain, this state lies 0.5 meV per magnetic atom below parallel spins. Relaxing this order promised next to no gain, so its structure is the one to which the parallel start relaxed. The gap depends on the order: in r²SCAN and on the same k-points, another state, with a net moment of 1.0 μB per formula unit, has a gap that is 0.29 eV narrower. The list leaves out the state without moments, which lies at +60. The atoms that count as magnetic here are 4/5 of the O.", "Where a spin is spread over several atoms, as here, the gap in r²SCAN was typically about half of HSE06's in our tests."]}}